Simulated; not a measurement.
{"series": "Wet etching of Si(SiH₃)(PH₂)(OH)–SiH₃, with 3 further water molecules", "what_changes": "the etchant", "about": "These values are gathered from the members' own records, and the series may have further members that aren't given here. A pair of members is compared in the methods that have both. The methods disagree on it if two put it in opposite orders, each by more than any stated margin, and it's otherwise too close to tell if one is within that margin. Signs are counted likewise. A percentage is null where the mean size is within the margin. Agreement between methods doesn't show that they're right.", "quantities": [{"quantity": "the free-energy barrier at 25 °C, in kJ/mol, as the largest rise from the separate reactants, their complex or an intermediate", "methods_and_checks": ["Each cluster is a free molecule, whose name gives the bond that breaks after a dash, or as atoms 1 and 2 of its SMILES, and one step's rate isn't a film's etch rate. The functionals' values are def2-TZVPD single points by PySCF 2.15.1, in SMD water unless another continuum is named, on B3LYP-D4's structures, which a learned potential proposed, and with B3LYP-D4's vibrations. Any CCSD(T) is Psi4 1.11's DLPNO, with MP2's correction to the basis limit and ωB97M-V's solvation. The separate reactants are the cluster alone, and the etchant with its waters, each at 1 mol/L but for water, which is pure. Every method's barrier is along the path whose top is the lowest found by ωB97M-V, though it may start from a minimum beside that path, and every method's highest free energy is on that same path, which needn't be the lowest by the other methods. These calculations missed their check against measurements. ωB97M-V's barriers are 13 kJ/mol (17%) off on average for molecules in water, and order 49 of 53 clearly different pairs rightly, but its differences are about as far off as the measured ones are large. Against films' etch rates it's 27 kJ/mol (30%) off for Si, Ge and their compounds, and 44 (54%) too low for metals' oxides. It orders only 24 of 35 clear pairs of films rightly, and wrongly makes nitride faster than silica in dilute HF, and Ge slower than Si in H₂O₂.", {"for": ["OH⁻"], "about": "Water's own path also runs in such a bath, so a barrier above water's doesn't mean that this etchant slows the step."}, {"for": ["H₂O₂, as an oxidant", "HO₂⁻, as an oxidant", "peracetic acid, as an oxidant"], "about": "In our oxidations by peroxides, ωB97M-V is on average 14 kJ/mol (about 12% of the barrier) above CCSD(T) at 100 highest saddles whose O–O is over 1.7 Å, by up to 49, but on average level with it at 292 shorter ones. So a barrier with a long O–O is probably too high, and its choice between two mechanisms with unlike O–O lengths is unreliable."}, {"for": ["H₂O₂, as an oxidant", "HO₂⁻, as an oxidant", "peracetic acid, as an oxidant"], "about": "The products' complex is the lowest oxidised form that was found, which may lie further steps beyond the last saddle."}], "members": [{"member": "water", "note": "Associative.", "ωB97M-V": 108.9, "PBE0-D3(BJ)": 105.1, "r²SCAN-D4": 104.0, "LC-ωPBE-D3(BJ)": 121.5, "CCSD(T)": 122.5, "ωB97M-V in C-PCM": 117.7}, {"member": "OH⁻", "note": "Associative.", "ωB97M-V": 58.1, "PBE0-D3(BJ)": 65.5, "r²SCAN-D4": 61.7, "LC-ωPBE-D3(BJ)": 62.1, "CCSD(T)": 68.6, "ωB97M-V in C-PCM": 54.4}, {"member": "HF", "note": "Associative.", "ωB97M-V": 92.8, "PBE0-D3(BJ)": 94.2, "r²SCAN-D4": 93.5, "LC-ωPBE-D3(BJ)": 109.8, "CCSD(T)": 104.8, "ωB97M-V in C-PCM": 102.9}, {"member": "F⁻", "note": "Associative.", "ωB97M-V": 65.3, "PBE0-D3(BJ)": 73.5, "r²SCAN-D4": 69.9, "LC-ωPBE-D3(BJ)": 90.4, "CCSD(T)": 71.8, "ωB97M-V in C-PCM": 58.7}, {"member": "HF₂⁻", "note": "Associative.", "ωB97M-V": 82.0, "PBE0-D3(BJ)": 87.0, "r²SCAN-D4": 79.7, "LC-ωPBE-D3(BJ)": 106.6, "CCSD(T)": 93.4, "ωB97M-V in C-PCM": 77.6}, {"member": "H₂O₂, as an oxidant", "note": "Oxidation in several steps.", "ωB97M-V": 110.3, "LC-ωPBE-D3(BJ)": 114.0, "ωB97M-V in C-PCM": 118.0}, {"member": "HO₂⁻, as an oxidant", "note": "Oxidation in several steps.", "ωB97M-V": 36.4, "PBE0-D3(BJ)": 43.8, "r²SCAN-D4": 39.4, "LC-ωPBE-D3(BJ)": 61.4, "CCSD(T)": 39.6, "ωB97M-V in C-PCM": 32.6}, {"member": "peracetic acid, as an oxidant", "note": "Oxidation in several steps.", "ωB97M-V": 88.5, "PBE0-D3(BJ)": 78.0, "r²SCAN-D4": 67.2, "LC-ωPBE-D3(BJ)": 106.2}]}, {"quantity": "the path's highest free energy above the separate reactants at 25 °C, in kJ/mol", "methods_and_checks": ["Each cluster is a free molecule, whose name gives the bond that breaks after a dash, or as atoms 1 and 2 of its SMILES, and one step's rate isn't a film's etch rate. The functionals' values are def2-TZVPD single points by PySCF 2.15.1, in SMD water unless another continuum is named, on B3LYP-D4's structures, which a learned potential proposed, and with B3LYP-D4's vibrations. Any CCSD(T) is Psi4 1.11's DLPNO, with MP2's correction to the basis limit and ωB97M-V's solvation. The separate reactants are the cluster alone, and the etchant with its waters, each at 1 mol/L but for water, which is pure. Every method's barrier is along the path whose top is the lowest found by ωB97M-V, though it may start from a minimum beside that path, and every method's highest free energy is on that same path, which needn't be the lowest by the other methods. These calculations missed their check against measurements. ωB97M-V's barriers are 13 kJ/mol (17%) off on average for molecules in water, and order 49 of 53 clearly different pairs rightly, but its differences are about as far off as the measured ones are large. Against films' etch rates it's 27 kJ/mol (30%) off for Si, Ge and their compounds, and 44 (54%) too low for metals' oxides. It orders only 24 of 35 clear pairs of films rightly, and wrongly makes nitride faster than silica in dilute HF, and Ge slower than Si in H₂O₂.", {"for": ["OH⁻"], "about": "Water's own path also runs in such a bath, so a barrier above water's doesn't mean that this etchant slows the step."}, {"for": ["H₂O₂, as an oxidant", "HO₂⁻, as an oxidant", "peracetic acid, as an oxidant"], "about": "In our oxidations by peroxides, ωB97M-V is on average 14 kJ/mol (about 12% of the barrier) above CCSD(T) at 100 highest saddles whose O–O is over 1.7 Å, by up to 49, but on average level with it at 292 shorter ones. So a barrier with a long O–O is probably too high, and its choice between two mechanisms with unlike O–O lengths is unreliable."}, {"for": ["H₂O₂, as an oxidant", "HO₂⁻, as an oxidant", "peracetic acid, as an oxidant"], "about": "The products' complex is the lowest oxidised form that was found, which may lie further steps beyond the last saddle."}], "members": [{"member": "water", "ωB97M-V": 108.9, "PBE0-D3(BJ)": 105.1, "r²SCAN-D4": 104.0, "LC-ωPBE-D3(BJ)": 121.5, "CCSD(T)": 122.5, "ωB97M-V in C-PCM": 117.7}, {"member": "OH⁻", "ωB97M-V": 40.4, "PBE0-D3(BJ)": 45.8, "r²SCAN-D4": 38.5, "LC-ωPBE-D3(BJ)": 48.0, "CCSD(T)": 46.3, "ωB97M-V in C-PCM": 33.5}, {"member": "HF", "ωB97M-V": 92.8, "PBE0-D3(BJ)": 94.2, "r²SCAN-D4": 93.5, "LC-ωPBE-D3(BJ)": 109.8, "CCSD(T)": 104.8, "ωB97M-V in C-PCM": 102.9}, {"member": "F⁻", "ωB97M-V": 65.3, "PBE0-D3(BJ)": 73.5, "r²SCAN-D4": 69.9, "LC-ωPBE-D3(BJ)": 90.4, "CCSD(T)": 71.8, "ωB97M-V in C-PCM": 58.7}, {"member": "HF₂⁻", "ωB97M-V": 82.0, "PBE0-D3(BJ)": 87.0, "r²SCAN-D4": 79.7, "LC-ωPBE-D3(BJ)": 106.6, "CCSD(T)": 93.4, "ωB97M-V in C-PCM": 77.6}, {"member": "H₂O₂, as an oxidant", "ωB97M-V": 110.3, "LC-ωPBE-D3(BJ)": 114.0, "ωB97M-V in C-PCM": 118.0}, {"member": "HO₂⁻, as an oxidant", "ωB97M-V": 33.6, "PBE0-D3(BJ)": 35.8, "r²SCAN-D4": 29.2, "LC-ωPBE-D3(BJ)": 60.1, "CCSD(T)": 34.9, "ωB97M-V in C-PCM": 25.8}, {"member": "peracetic acid, as an oxidant", "ωB97M-V": 88.5, "PBE0-D3(BJ)": 78.0, "r²SCAN-D4": 67.2, "LC-ωPBE-D3(BJ)": 106.2}]}, {"quantity": "the free energy of the whole reaction with the neutral reagent, between separate molecules with no explicit water at 25 °C, in kJ/mol", "methods_and_checks": ["Each cluster is a free molecule, whose name gives the bond that breaks after a dash, or as atoms 1 and 2 of its SMILES, and one step's rate isn't a film's etch rate. The functionals' values are def2-TZVPD single points by PySCF 2.15.1, in SMD water unless another continuum is named, on B3LYP-D4's structures, which a learned potential proposed, and with B3LYP-D4's vibrations. Any CCSD(T) is Psi4 1.11's DLPNO, with MP2's correction to the basis limit and ωB97M-V's solvation. The separate reactants are the cluster alone, and the etchant with its waters, each at 1 mol/L but for water, which is pure.", "Against eight measured equilibria, ωB97M-V's net reactions are 28 kJ/mol (109%) too favourable for the four in which HF replaces a borate's OH, and 6 (47%) off on average for the rest.", {"for": ["HF"], "about": "Against the NBS tables (Wagman et al., J. Phys. Chem. Ref. Data 11, Suppl. 2, 1982), ωB97M-V in SMD hydrates a lone HF 14 kJ/mol (43%) too weakly, and a water 4 kJ/mol (16%) too strongly, which by itself makes the side with HF too high."}], "members": [{"member": "water", "ωB97M-V": -107.1, "PBE0-D3(BJ)": -84.5, "r²SCAN-D4": -99.3, "LC-ωPBE-D3(BJ)": -92.3, "CCSD(T)": -100.8, "ωB97M-V in C-PCM": -111.3}, {"member": "HF", "ωB97M-V": -142.2, "PBE0-D3(BJ)": -117.3, "r²SCAN-D4": -135.9, "LC-ωPBE-D3(BJ)": -125.3, "CCSD(T)": -134.9, "ωB97M-V in C-PCM": -143.5}, {"member": "H₂O₂, as an oxidant", "ωB97M-V": -525.3, "PBE0-D3(BJ)": -497.8, "r²SCAN-D4": -512.7, "LC-ωPBE-D3(BJ)": -514.0, "CCSD(T)": -534.0, "ωB97M-V in C-PCM": -527.3}, {"member": "peracetic acid, as an oxidant", "ωB97M-V": -528.7, "PBE0-D3(BJ)": -498.8, "r²SCAN-D4": -506.5, "LC-ωPBE-D3(BJ)": -518.4, "CCSD(T)": -534.6, "ωB97M-V in C-PCM": -528.8}], "agreement": {"margin": 4.0, "all methods": {"on_each_member's_sign": {"agree": 4, "disagree": 0}, "on_each_pair's_order": {"agree": 5, "disagree": 1}}, "PBE0-D3(BJ) against ωB97M-V": {"on_each_member's_sign": {"agree": 4, "disagree": 0}, "on_each_pair's_order": {"agree": 5, "disagree": 0, "too_close_to_tell": 1}, "mean_difference": 26.2, "mean_absolute_difference_as_percent_of_the_mean_size": 8.0, "mean_absolute_difference_in_changes_between_members_as_percent_of_their_mean_size": 1.5}, "r²SCAN-D4 against ωB97M-V": {"on_each_member's_sign": {"agree": 4, "disagree": 0}, "on_each_pair's_order": {"agree": 5, "disagree": 0, "too_close_to_tell": 1}, "mean_difference": 12.2, "mean_absolute_difference_as_percent_of_the_mean_size": 3.8, "mean_absolute_difference_in_changes_between_members_as_percent_of_their_mean_size": 3.2}, "LC-ωPBE-D3(BJ) against ωB97M-V": {"on_each_member's_sign": {"agree": 4, "disagree": 0}, "on_each_pair's_order": {"agree": 5, "disagree": 0, "too_close_to_tell": 1}, "mean_difference": 13.3, "mean_absolute_difference_as_percent_of_the_mean_size": 4.1, "mean_absolute_difference_in_changes_between_members_as_percent_of_their_mean_size": 1.4}, "CCSD(T) against ωB97M-V": {"on_each_member's_sign": {"agree": 4, "disagree": 0}, "on_each_pair's_order": {"agree": 5, "disagree": 0, "too_close_to_tell": 1}, "mean_difference": -0.25, "mean_absolute_difference_as_percent_of_the_mean_size": 2.2, "mean_absolute_difference_in_changes_between_members_as_percent_of_their_mean_size": 3.7}, "ωB97M-V in C-PCM against ωB97M-V": {"on_each_member's_sign": {"agree": 4, "disagree": 0}, "on_each_pair's_order": {"agree": 5, "disagree": 0, "too_close_to_tell": 1}, "mean_difference": -1.9, "mean_absolute_difference_as_percent_of_the_mean_size": 0.6, "mean_absolute_difference_in_changes_between_members_as_percent_of_their_mean_size": 0.8}}}]}